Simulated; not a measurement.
{"formula": "Yb2GeS4", "space_group": "P2_1/m", "property": "orbital make-up of the electronic states", "method": {"name": "r²SCAN, with Löwdin's projections of the states", "program": "our DFT code", "known_error": "In our tests on 61 crystals, our DFT code and VASP agreed within 0.05 eV on a centre and 1 point on a share nine times in ten, but another choice of orbitals often changes a share by 10 to 60% of itself, and typically moves a centre by 0.1 eV, or by 0.3 for an early metal's d and 0.7 for a metal's p."}, "notes": ["Our DFT code projects the states on free atoms' orbitals, made orthogonal by Löwdin's method, and our own script averages over energy, so counts and shares are approximate.", "A shell's centre is the mean energy of the middle 80% of its filled states, over all its element's atoms, and its marks are the means around their 10% and 90% points. Its count includes its share of the bonds, so a formally empty shell has one too.", "Energies are from the valence-band top, and states are counted down to −12 eV, or −17 for Yb 5d, Ge 4s, Ge 4p and S 3p. A shell may have gaps between its marks, so its centre is a mean and needn't be a level. Weight in a distant band can pull a mark far out, and the centre too.", "The shares of the highest filled and the lowest empty state are means over any states that are degenerate with them. Those within 0.3 eV can differ, since a flatter band nearby can outweigh that state.", "The rest of the states lies in shells that aren't named, such as most elements' outer s, or in no orbital, as between the atoms. Most metals' empty p shells aren't projected on, so their neighbours' counts and shares take in part of that weight.", "The d shell of Yb is wide enough to take in part of the neighbours' states, so its weight in the filled states can be too high.", "These states are calculated without spin–orbit coupling, which would split Yb 4f, and could mix or swap the make-up of the band edges.", "The remaining notes are on the crystal's structure and ground state.", "A real form can lie above another if it is made at high pressure or temperature. DFT can also misrank two forms, as r²SCAN puts rutile above anatase, and hcp Co above bcc.", "r²SCAN binds trivalent Yb too weakly, by about 0.6 eV for each Yb atom beyond its usual error, and divalent YbCl₂ by 0.4, in our tests against measurement.", "r²SCAN puts ytterbium's filled 4f states too high, so the real gap may be much wider than r²SCAN's."], "caution": "The crystal's structure or ground state is in some doubt; see the notes after the results.", "values": {"filled_shells": {"Yb 5d": {"electrons_per_atom": 1.5, "centre_eV": null, "lower_mark_eV": null, "upper_mark_eV": -3.2}, "Yb 4f": {"electrons_per_atom": 13.9, "centre_eV": -0.14, "lower_mark_eV": -0.3, "upper_mark_eV": 0.0}, "Ge 4s": {"electrons_per_atom": 1.1, "centre_eV": -11.99, "lower_mark_eV": -16.3, "upper_mark_eV": -7.1}, "Ge 4p": {"electrons_per_atom": 2.2, "centre_eV": null, "lower_mark_eV": null, "upper_mark_eV": -5.1}, "S 3p": {"electrons_per_atom": 4.6, "centre_eV": -4.54, "lower_mark_eV": -7.0, "upper_mark_eV": -3.1}}, "shares_within_0.3_eV_of_the_valence_band_top_percent": {"Yb 4f": 98, "S 3p": 1}, "shares_within_0.3_eV_of_the_conduction_band_bottom_percent": {"Ge 4s": 29, "S 3p": 29, "Yb 5d": 13, "Yb 4f": 12, "Ge 4p": 1, "the rest": 16}, "shares_of_the_highest_filled_state_percent": {"Yb 4f": 97, "S 3p": 3}, "shares_of_the_lowest_empty_state_percent": {"Ge 4s": 26, "Yb 4f": 24, "S 3p": 20, "Yb 5d": 13, "the rest": 16}}, "structure": {"cell": {"a": 6.497, "b": 6.621, "c": 7.613, "beta": 107.28}, "sites": [["Yb", "2e", 0.2215, 0.25, 0.0563], ["Yb", "2e", 0.2389, 0.25, 0.5584], ["Ge", "2e", 0.7528, 0.25, 0.1905], ["S", "2e", 0.5626, 0.25, 0.3871], ["S", "2e", 0.5646, 0.25, 0.897], ["S", "4f", 0.0088, 0.0023, 0.7487]], "relaxed_in": "r²SCAN", "starting_structure": "a calculated one from the Materials Project"}, "ground_state": {"method": "r²SCAN", "program": "our DFT code", "energy_above_hull_meV_per_atom": 112, "magnetic_order": "none"}, "notes_on_the_results": {"notes": ["Part of Yb 5d lies far down, among the s bands, which pull its lower mark down to −15.2 eV, and can pull its centre too, which comes out at −7.33 eV, so neither is given as a value.", "Part of Ge 4p lies far down, among the s bands, which pull its lower mark down to −14.6 eV, and can pull its centre too, which comes out at −8.47 eV, so neither is given as a value.", "The remaining notes are on the crystal's structure and ground state.", "Another structure of this formula, one built by analogy with a form of Ca₂GeS₄, in space group Pnma, lies 103 meV per atom below the crystal."]}, "run_times": {"this_property": ["Our DFT code, r²SCAN single point with density of states (14 atoms, 100 k-points, 648-point k-mesh for the density of states): 52 s on 16 vCPUs (AMD EPYC)."]}}